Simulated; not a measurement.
{"material": "amorphous Mg₀.₇Hf₀.₃O₀.₉₅N₀.₂₄ on Si", "family": "amorphous insulators on silicon, germanium and other cubic channels", "design": {"channel": "Si", "host": "Mg", "guest": "Hf", "share": 0.3, "nitrogen": 0.2}, "what": "band alignment of amorphous Mg₀.₇Hf₀.₃O₀.₉₅N₀.₂₄ and Si(001), as the mean of 10 stacks", "method": "A stack is periodic, with two abrupt interfaces on Si(001), and has no native oxide, interlayer, hydrogen or fixed charge. The insulator has just enough extra anions to take the electrons of the faces' cut bonds. The insulator was melted and quenched between the faces by the learned potential PET-MAD, with every mass set to 25 u, under restraints that keep the channel whole, its back bonds free of anions, the anions apart and the film unpolarised. Then r²SCAN relaxed it for up to about eight steps at one k-point, with the channel's inner planes held, and lined up the two sides by the potentials at their atoms. The insulator's edges are medians over 6 cells of the glass alone, which PET-MAD quenched and r²SCAN relaxed. They are from PBE0 with 1/ε∞ of exact exchange, in one snapshot of PET-MAD's zero-point and 300 K vibrations. The channel's edges are HSE06's at r²SCAN's lattice, with the valence edge raised as spin–orbit coupling raises r²SCAN's. The code is our DFT code, but for the channel's lattice and spin–orbit shift and the glass's ε∞, which are VASP's. The optical permittivity is from r²SCAN in VASP.", "check_against_measurements": {"summary": "This method failed its check, against internal photoemission from one group on 12 channels and photoemission from seven groups on silicon. Between channels, a change in the insulator's conduction edge over the channel's valence edge was 0.68 eV off (root mean square), where 0.5 was allowed and predicting no change gives 0.70. A change of insulator was 0.69 eV off for electrons, against 0.64, and 0.87 for holes, against 0.92. Without silica, both were about twice as far off as predicting no change. Against internal photoemission, the conduction edges of insulators other than silica lay 0.5 eV too low on silicon, on average, and 0.5 eV too high on germanium. Barriers for holes were 0.7 eV too high on average, and Al₂O₃'s and HfO₂'s on silicon 0.9 to 2.3 eV too high. Nine of the alloy channels weren't compared, SiGe among them. The channel's gap, which the barrier for electrons subtracts, is unchecked, as are the density, the permittivity and the bonds.", "properties": {}}, "caveats": ["The potential feels no long-range field, and it sets where the ions near the interface end up, and so the interface's dipole. Melting eight pairs again in r²SCAN moved their mean barriers by up to 0.7 eV, and the standard errors leave that out.", "A stack has a gap if r²SCAN gives it over 0.3 eV at its one k-point. The others are averaged in, and the mean is unsound if they are the majority.", "By our own rule, a cell is partly crystallised if its cations' strongest Bragg peak is over half a perfect crystal's. Glassy ones have 0.15 to 0.4 of it, and some lie between.", "The hybrid's gaps of these glasses can miss those of real films by about 2 eV either way. Silica's is 9.9 eV against a measured 8.9 (Afanas'ev and Stesmans, 2000)."], "against_photoemission": "This very pair wasn't compared. In the check's MgO on Si, the insulator's conduction edge over the channel's valence edge is 0.80 eV below one group's measured value, and the barrier for holes is 0.31 eV above what follows from that group's gap of the insulator. Nitrogen moves the valence edge, and this design may miss by another amount.", "percent_of_stacks_with_a_gap": 90.0, "channel_gap_ev": 1.117, "values": {"electron_barrier_ev": 1.097, "hole_barrier_ev": 2.432, "insulator_gap_ev": 4.646, "density_g_cm3": 5.596, "optical_permittivity": 3.796}, "standard_errors_of_sampling": {"electron_barrier_ev": 0.211, "hole_barrier_ev": 0.15, "insulator_gap_ev": 0.131, "density_g_cm3": 0.082, "optical_permittivity": 0.044}, "standard_deviation_between_stacks_ev": 0.425, "with_the_glass_edges_from": {"r2scan": {"electron_barrier_ev": 0.63, "hole_barrier_ev": 1.428}, "hse06": {"electron_barrier_ev": 0.79, "hole_barrier_ev": 2.009}, "dielectric_dependent_pbe0_at_rest": {"electron_barrier_ev": 1.161, "hole_barrier_ev": 2.505}}, "partly_crystallised_but_counted_with_the_rest": {"stacks": "0 of 10", "cells_of_the_glass": "1 of 6"}, "definitions": "The barrier for holes is the channel's valence edge less the insulator's, and that for electrons is the insulator's conduction edge less the channel's. By our own rule, the glass's valence edge passes over one filled level for every 20 anions, which in oxides usually puts it 0.2 to 0.7 eV under the highest, and with nitrogen can put it further. Its conduction edge passes over up to as many empty levels that are spread over fewer than ten atoms.", "run_times": ["r²SCAN and HSE06 on the channel's crystal in our DFT code (8 atoms): 26 s on 16 vCPUs (Intel Xeon).", "melt, quench and vibrations of the glass with PET-MAD, 6 runs (124 atoms): 1,098 to 3,305 s each on 4 vCPUs (AMD EPYC, Intel Xeon).", "r²SCAN relaxation of the glass in our DFT code, 6 runs (124 atoms): 151 to 532 s each on 16 vCPUs (AMD EPYC, Intel Xeon).", "levels of the glass in our DFT code, once with HSE06 and twice with dielectric-dependent PBE0, 6 runs (124 atoms): 414 to 1,135 s each on 16 vCPUs (AMD EPYC, Intel Xeon).", "melt and quench of the insulator on the channel with PET-MAD, 10 runs (240 atoms): 863 to 1,317 s each on 16 vCPUs (AMD EPYC, Intel Xeon).", "r²SCAN relaxation of the stack in our DFT code, 10 runs (240 atoms): 145 to 435 s each on 16 vCPUs (AMD EPYC, Intel Xeon)."]}